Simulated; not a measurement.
{"formula": "Sr2LaRuO6", "space_group": "P2_1/c", "property": "band gap and magnetic moments under pressure", "method": {"name": "r²SCAN, from cells of slightly less and more volume with the shape and atoms relaxed, at 0 K", "program": "dft", "known_error": "In our tests of r²SCAN on nine mostly stiff crystals without moments, the gap's dE/d ln V was on average 1.0 eV from the measured one and its dE/dP 7 meV per GPa, though a soft crystal's error per GPa can be many times that, and those tests say nothing of a magnet's slopes."}, "notes": ["The remaining notes are on the crystal's structure and ground state.", "r²SCAN can choose the wrong magnetic order, or give one to a crystal that really has none."], "caution": "Some of these results are doubtful; see the notes after them.", "values": {"gap_slope_with_pressure_meV_per_GPa": -4.2, "gap_slope_with_log_volume_eV": 0.56, "least_direct_gap_slope_with_log_volume_eV": 0.52, "log_moment_slope_with_log_volume": 0.1, "hydrostatic_bulk_modulus_GPa": 134}, "structure": {"cell": {"a": 5.857, "b": 5.997, "c": 10.134, "beta": 124.49}, "sites": [["Sr", "4e", 0.2641, 0.0468, 0.7502], ["La", "2a", 0, 0, 0], ["Ru", "2d", 0.5, 0, 0.5], ["O", "4e", 0.1832, 0.0331, 0.2761], ["O", "4e", 0.2784, 0.6858, 0.0466], ["O", "4e", 0.3742, 0.2314, 0.054]], "relaxed_in": "r²SCAN", "starting_structure": "a calculated one from the Alexandria database"}, "ground_state": {"method": "r²SCAN", "program": "dft", "energy_above_hull_meV_per_atom": 25, "band_gap_eV": 1.28, "magnetic_order": "antiferromagnetic"}, "notes_on_the_results": {"notes": ["With 2% less and more volume (steps of 0.02 in ln V), and the shape and atoms relaxed, in the same magnetic order, the pressure changes by +2.80 and −2.57 GPa, which is a bulk modulus of 134 GPa. Each 1% of volume changes a by 0.34%, b by 0.30% and c by 0.33%, and the angles too.", "The r²SCAN gap changes by −12 meV when squeezed and by +11 meV when stretched, so dE/d ln V is 0.56 eV and dE/dP is −4.2 meV per GPa.", "The least direct gap changes by −11 meV when squeezed and by +9 meV when stretched, so its dE/d ln V is 0.52 eV and its dE/dP is −3.8 meV per GPa.", "The integral of the spin density's size, which is 0.30 μB per atom, changes by −0.19% when squeezed and by +0.19% when stretched, so d ln m/d ln V is 0.10.", "A slope of under 1 eV in the volume is within the method's error, so even its sign is unsure.", "The remaining notes are on the crystal's structure and ground state.", "Without a U, the gap in r²SCAN of a compound with moments on an open d shell can be several times too narrow.", "The ground state leaves out spin–orbit coupling, which is strong on Ru, and can change or remove the moments, and with them the order and any gap."]}, "run_times": {"this_property": ["r²SCAN relaxation in a fixed cell, 7 runs (20 atoms, 140 k-points, spin-polarised): from 35 s (2 steps) to 84 s (4 steps) on 16 vCPUs (AMD EPYC), summing to 7.0 min.", "r²SCAN single point with band energies, 3 runs (20 atoms, 140 k-points, spin-polarised): from 32 s to 47 s (both of those: bands at 83 k-points) on 16 vCPUs (AMD EPYC), summing to 2.0 min.", "Together these used 2.4 vCPU-hours."]}}